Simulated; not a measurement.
{"material": "amorphous Al₀.₉Y₀.₁O₁.₅ on 4H-SiC", "family": "amorphous insulators on GaN and silicon carbide", "design": {"channel": "4H-SiC", "host": "Al", "guest": "Y", "share": 0.1, "nitrogen": 0}, "what": "one periodic stack of amorphous Al₀.₉Y₀.₁O₁.₅ and 4H-SiC(0001), with two interfaces", "formula": "Al40Y4C120H24O78Si120", "method": "Quenched from the melt with the learned potential PET-MAD, and partly relaxed in r²SCAN with the channel's inner planes held. The barriers use this stack's line-up, HSE06 edges for the channel, and dielectric-dependent PBE0 edges for the vibrating glass. The channel is two mirrored halves, whose backs are capped with hydrogen and face each other across a gap.", "check_against_measurements": {"summary": "Barriers for holes were compared with 18 photoemission values from three groups, mostly of simple oxides on GaN. A change of insulator within one group's values was 0.63 eV off, against 1.03 eV for predicting no change, but among the metal oxides alone it was hardly better than predicting no change. Barriers for electrons failed the same check (1.6 eV off, no better than no change), and oxynitrides, the interface's own dipole and the other properties are unchecked.", "properties": {"barrier for holes": {"bar": "missed, with an error in a change of 0.63 eV, where 0.5 was allowed and predicting no change gives 1.03", "least_change_taken_as_resolved": "0.65 eV"}}, "failed": {"barrier for electrons": "an error in a change of 1.63 eV, against a bar of 0.50 and 1.60 for predicting no change"}}, "known_limit": "Against 12 measured cases on GaN and SiC, ten of this method's conduction edges were within about 0.8 eV, as often high as low. MgO's was about 3 eV too low, and that of an oxide of Al and Ti 1.5 eV too high. So a change in the barrier for electrons between insulators was no better than predicting none.", "caveats": ["By our own rule, a cell is partly crystallised if its cations' strongest Bragg peak is over half a perfect crystal's. Glassy ones have 0.15 to 0.4 of it, and some lie between.", "The hybrid's gaps of these glasses can miss those of real films by about 2 eV either way. Silica's is 9.9 eV against a measured 8.9 (Afanas'ev and Stesmans, 2000), and MgO's barriers on GaN are 2.3 eV for holes and 0.1 for electrons, against a measured 1.2 and 2.8 (Supardan and colleagues, 2019)."], "against_photoemission": "This very pair wasn't compared. In the check's Al₂O₃ on 4H-SiC, the insulator's conduction edge over the channel's valence edge is 0.82 eV below one group's measured value, and the barrier for holes is 0.71 eV above one group's measured value. This design may miss by another amount.", "quench_ps": 13.8, "partly_crystallised": false, "strongest_bragg_peak_of_the_cations": 0.238, "barriers_ev": {"electrons": 0.519, "holes": 3.39}, "r2scan_gap_at_one_k_point_ev": 2.284, "largest_force_left_ev_angstrom": 0.084, "structure_from_learned_potential": {"lattice_angstrom": [[9.228, 5.328, 0.0], [-9.228, 5.328, 0.0], [0.0, 0.0, 44.475]], "sites_fractional": [["Si", 0.9969, 0.4988, 0.615], ["Si", 0.1669, 0.837, 0.6146], ["Si", 1.0, 0.0019, 0.6153], ["Si", 0.1711, 0.3334, 0.6183], ["Si", 0.3334, 0.6772, 0.6197], ["Si", 0.3335, 0.1673, 0.6135], ["Si", 0.5025, 0.5025, 0.6159], ["Si", 0.6745, 0.8369, 0.6188], ["Si", 0.5045, 0.0071, 0.6149], ["Si", 0.6681, 0.3349, 0.6145], ["Si", 0.8322, 0.6663, 0.615], ["Si", 0.8393, 0.1749, 0.6182], ["C", 0.1662, 0.6687, 0.6028], ["C", 0.335, 0.0011, 0.6008], ["C", 0.1671, 0.1676, 0.6013], ["C", 0.335, 0.5068, 0.6047], ["C", 0.5043, 0.8369, 0.6044], ["C", 0.5008, 0.335, 0.6012], ["C", 0.6675, 0.6692, 0.6021], ["C", 0.8346, 0.0049, 0.6031], ["C", 0.671, 0.1705, 0.6018], ["C", 0.8324, 0.5013, 0.6009], ["C", 0.9989, 0.8338, 0.6014], ["C", 0.0057, 0.3362, 0.6026], ["Si", 0.1669, 0.6666, 0.5598], ["Si", 0.3335, 0.0, 0.5588], ["Si", 0.1662, 0.167, 0.5593], ["Si", 0.3332, 0.5017, 0.5608], ["Si", 0.5009, 0.8333, 0.5605], ["Si", 0.5002, 0.3338, 0.559], ["Si", 0.6666, 0.6673, 0.5596], ["Si", 0.8332, 0.0011, 0.5602], ["Si", 0.6678, 0.1672, 0.5594], ["Si", 0.8329, 0.5002, 0.5589], ["Si", 0.9995, 0.8332, 0.5591], ["Si", 0.0013, 0.3333, 0.56], ["C", 0.1667, 0.5, 0.5455], ["C", 0.3333, 0.8333, 0.5455], ["C", 0.1667, 1.0, 0.5455], ["C", 0.3333, 0.3333, 0.5455], ["C", 0.5, 0.6667, 0.5455], ["C", 0.5, 0.1667, 0.5455], ["C", 0.6667, 0.5, 0.5455], ["C", 0.8333, 0.8333, 0.5455], ["C", 0.6667, 1.0, 0.5455], ["C", 0.8333, 0.3333, 0.5455], ["C", 0.0, 0.6667, 0.5455], ["C", 0.0, 0.1667, 0.5455], ["Si", 0.1667, 0.5, 0.5029], ["Si", 0.3333, 0.8333, 0.5029], ["Si", 0.1667, 1.0, 0.5029], ["Si", 0.3333, 0.3333, 0.5029], ["Si", 0.5, 0.6667, 0.5029], ["Si", 0.5, 0.1667, 0.5029], ["Si", 0.6667, 0.5, 0.5029], ["Si", 0.8333, 0.8333, 0.5029], ["Si", 0.6667, 1.0, 0.5029], ["Si", 0.8333, 0.3333, 0.5029], ["Si", 0.0, 0.6667, 0.5029], ["Si", 0.0, 0.1667, 0.5029], ["C", 0.1667, 0.6667, 0.4888], ["C", 0.3333, 0.0, 0.4888], ["C", 0.1667, 0.1667, 0.4888], ["C", 0.3333, 0.5, 0.4888], ["C", 0.5, 0.8333, 0.4888], ["C", 0.5, 0.3333, 0.4888], ["C", 0.6667, 0.6667, 0.4888], ["C", 0.8333, 0.0, 0.4888], ["C", 0.6667, 0.1667, 0.4888], ["C", 0.8333, 0.5, 0.4888], ["C", 0.0, 0.8333, 0.4888], ["C", 0.0, 0.3333, 0.4888], ["Si", 0.1667, 0.6667, 0.4463], ["Si", 0.3333, 0.0, 0.4463], ["Si", 0.1667, 0.1667, 0.4463], ["Si", 0.3333, 0.5, 0.4463], ["Si", 0.5, 0.8333, 0.4463], ["Si", 0.5, 0.3333, 0.4463], ["Si", 0.6667, 0.6667, 0.4463], ["Si", 0.8333, 0.0, 0.4463], ["Si", 0.6667, 0.1667, 0.4463], ["Si", 0.8333, 0.5, 0.4463], ["Si", 0.0, 0.8333, 0.4463], ["Si", 0.0, 0.3333, 0.4463], ["C", 1.0, 0.5, 0.4323], ["C", 0.1667, 0.8333, 0.4323], ["C", 0.0, 0.0, 0.4323], ["C", 0.1667, 0.3333, 0.4323], ["C", 0.3333, 0.6667, 0.4323], ["C", 0.3333, 0.1667, 0.4323], ["C", 0.5, 0.5, 0.4323], ["C", 0.6667, 0.8333, 0.4323], ["C", 0.5, 1.0, 0.4323], ["C", 0.6667, 0.3333, 0.4323], ["C", 0.8333, 0.6667, 0.4323], ["C", 0.8333, 0.1667, 0.4323], ["Si", 1.0, 0.5, 0.3897], ["Si", 0.1667, 0.8333, 0.3897], ["Si", 0.0, 0.0, 0.3897], ["Si", 0.1667, 0.3333, 0.3897], ["Si", 0.3333, 0.6667, 0.3897], ["Si", 0.3333, 0.1667, 0.3897], ["Si", 0.5, 0.5, 0.3897], ["Si", 0.6667, 0.8333, 0.3897], ["Si", 0.5, 1.0, 0.3897], ["Si", 0.6667, 0.3333, 0.3897], ["Si", 0.8333, 0.6667, 0.3897], ["Si", 0.8333, 0.1667, 0.3897], ["C", 0.1667, 0.6667, 0.3755], ["C", 0.3333, 0.0, 0.3755], ["C", 0.1667, 0.1667, 0.3755], ["C", 0.3333, 0.5, 0.3755], ["C", 0.5, 0.8333, 0.3755], ["C", 0.5, 0.3333, 0.3755], ["C", 0.6667, 0.6667, 0.3755], ["C", 0.8333, 0.0, 0.3755], ["C", 0.6667, 0.1667, 0.3755], ["C", 0.8333, 0.5, 0.3755], ["C", 0.0, 0.8333, 0.3755], ["C", 0.0, 0.3333, 0.3755], ["H", 0.1667, 0.6667, 0.3515], ["H", 0.3333, 0.0, 0.3515], ["H", 0.1667, 0.1667, 0.3515], ["H", 0.3333, 0.5, 0.3515], ["H", 0.5, 0.8333, 0.3515], ["H", 0.5, 0.3333, 0.3515], ["H", 0.6667, 0.6667, 0.3515], ["H", 0.8333, 0.0, 0.3515], ["H", 0.6667, 0.1667, 0.3515], ["H", 0.8333, 0.5, 0.3515], ["H", 0.0, 0.8333, 0.3515], ["H", 0.0, 0.3333, 0.3515], ["Si", 0.0013, 0.5087, 0.9978], ["Si", 0.1681, 0.8415, 0.9983], ["Si", 0.0039, 0.0088, 0.9999], ["Si", 0.1728, 0.3362, 0.0031], ["Si", 0.3326, 0.6664, 0.9979], ["Si", 0.3366, 0.1683, 0.9998], ["Si", 0.5007, 0.5045, 0.0012], ["Si", 0.6701, 0.8466, 0.9968], ["Si", 0.5017, 0.0033, 0.0005], ["Si", 0.6631, 0.3389, 0.9971], ["Si", 0.8339, 0.6763, 0.9991], ["Si", 0.8415, 0.178, 0.0013], ["C", 0.1684, 0.673, 0.0123], ["C", 0.3359, 0.0037, 0.0144], ["C", 0.1709, 0.1684, 0.0152], ["C", 0.3358, 0.5049, 0.0152], ["C", 0.5002, 0.8352, 0.0127], ["C", 0.5004, 0.3364, 0.014], ["C", 0.6671, 0.6756, 0.0128], ["C", 0.8366, 0.0071, 0.0138], ["C", 0.6701, 0.1745, 0.013], ["C", 0.8317, 0.5046, 0.012], ["C", 0.0012, 0.8398, 0.0136], ["C", 0.0063, 0.3434, 0.0142], ["Si", 0.1671, 0.668, 0.0556], ["Si", 0.3335, 0.0002, 0.0565], ["Si", 0.1675, 0.1663, 0.0572], ["Si", 0.3339, 0.5013, 0.0571], ["Si", 0.4999, 0.833, 0.0558], ["Si", 0.5002, 0.3334, 0.0565], ["Si", 0.6669, 0.669, 0.0559], ["Si", 0.8335, 0.0004, 0.0564], ["Si", 0.6672, 0.1686, 0.0561], ["Si", 0.8326, 0.5004, 0.0555], ["Si", 0.0002, 0.8344, 0.0562], ["Si", 0.0009, 0.3356, 0.0567], ["C", 0.1667, 0.5, 0.0706], ["C", 0.3333, 0.8333, 0.0706], ["C", 0.1667, 1.0, 0.0706], ["C", 0.3333, 0.3333, 0.0706], ["C", 0.5, 0.6667, 0.0706], ["C", 0.5, 0.1667, 0.0706], ["C", 0.6667, 0.5, 0.0706], ["C", 0.8333, 0.8333, 0.0706], ["C", 0.6667, 1.0, 0.0706], ["C", 0.8333, 0.3333, 0.0706], ["C", 0.0, 0.6667, 0.0706], ["C", 0.0, 0.1667, 0.0706], ["Si", 0.1667, 0.5, 0.1132], ["Si", 0.3333, 0.8333, 0.1132], ["Si", 0.1667, 1.0, 0.1132], ["Si", 0.3333, 0.3333, 0.1132], ["Si", 0.5, 0.6667, 0.1132], ["Si", 0.5, 0.1667, 0.1132], ["Si", 0.6667, 0.5, 0.1132], ["Si", 0.8333, 0.8333, 0.1132], ["Si", 0.6667, 1.0, 0.1132], ["Si", 0.8333, 0.3333, 0.1132], ["Si", 0.0, 0.6667, 0.1132], ["Si", 0.0, 0.1667, 0.1132], ["C", 0.1667, 0.6667, 0.1274], ["C", 0.3333, 0.0, 0.1274], ["C", 0.1667, 0.1667, 0.1274], ["C", 0.3333, 0.5, 0.1274], ["C", 0.5, 0.8333, 0.1274], ["C", 0.5, 0.3333, 0.1274], ["C", 0.6667, 0.6667, 0.1274], ["C", 0.8333, 0.0, 0.1274], ["C", 0.6667, 0.1667, 0.1274], ["C", 0.8333, 0.5, 0.1274], ["C", 0.0, 0.8333, 0.1274], ["C", 0.0, 0.3333, 0.1274], ["Si", 0.1667, 0.6667, 0.1699], ["Si", 0.3333, 0.0, 0.1699], ["Si", 0.1667, 0.1667, 0.1699], ["Si", 0.3333, 0.5, 0.1699], ["Si", 0.5, 0.8333, 0.1699], ["Si", 0.5, 0.3333, 0.1699], ["Si", 0.6667, 0.6667, 0.1699], ["Si", 0.8333, 0.0, 0.1699], ["Si", 0.6667, 0.1667, 0.1699], ["Si", 0.8333, 0.5, 0.1699], ["Si", 0.0, 0.8333, 0.1699], ["Si", 0.0, 0.3333, 0.1699], ["C", 1.0, 0.5, 0.1839], ["C", 0.1667, 0.8333, 0.1839], ["C", 0.0, 0.0, 0.1839], ["C", 0.1667, 0.3333, 0.1839], ["C", 0.3333, 0.6667, 0.1839], ["C", 0.3333, 0.1667, 0.1839], ["C", 0.5, 0.5, 0.1839], ["C", 0.6667, 0.8333, 0.1839], ["C", 0.5, 1.0, 0.1839], ["C", 0.6667, 0.3333, 0.1839], ["C", 0.8333, 0.6667, 0.1839], ["C", 0.8333, 0.1667, 0.1839], ["Si", 1.0, 0.5, 0.2265], ["Si", 0.1667, 0.8333, 0.2265], ["Si", 0.0, 0.0, 0.2265], ["Si", 0.1667, 0.3333, 0.2265], ["Si", 0.3333, 0.6667, 0.2265], ["Si", 0.3333, 0.1667, 0.2265], ["Si", 0.5, 0.5, 0.2265], ["Si", 0.6667, 0.8333, 0.2265], ["Si", 0.5, 1.0, 0.2265], ["Si", 0.6667, 0.3333, 0.2265], ["Si", 0.8333, 0.6667, 0.2265], ["Si", 0.8333, 0.1667, 0.2265], ["C", 0.1667, 0.6667, 0.2406], ["C", 0.3333, 0.0, 0.2406], ["C", 0.1667, 0.1667, 0.2406], ["C", 0.3333, 0.5, 0.2406], ["C", 0.5, 0.8333, 0.2406], ["C", 0.5, 0.3333, 0.2406], ["C", 0.6667, 0.6667, 0.2406], ["C", 0.8333, 0.0, 0.2406], ["C", 0.6667, 0.1667, 0.2406], ["C", 0.8333, 0.5, 0.2406], ["C", 0.0, 0.8333, 0.2406], ["C", 0.0, 0.3333, 0.2406], ["H", 0.1667, 0.6667, 0.2647], ["H", 0.3333, 0.0, 0.2647], ["H", 0.1667, 0.1667, 0.2647], ["H", 0.3333, 0.5, 0.2647], ["H", 0.5, 0.8333, 0.2647], ["H", 0.5, 0.3333, 0.2647], ["H", 0.6667, 0.6667, 0.2647], ["H", 0.8333, 0.0, 0.2647], ["H", 0.6667, 0.1667, 0.2647], ["H", 0.8333, 0.5, 0.2647], ["H", 0.0, 0.8333, 0.2647], ["H", 0.0, 0.3333, 0.2647], ["O", 0.308, 0.0099, 0.9114], ["O", 0.9698, 0.4908, 0.6511], ["Al", 0.2574, 0.0606, 0.7292], ["O", 0.8663, 0.6285, 0.8561], ["O", 0.8229, 0.6592, 0.6527], ["Al", 0.4239, 0.0343, 0.767], ["Al", 0.7152, 0.6447, 0.8754], ["O", 0.9954, 0.5141, 0.9615], ["O", 0.2043, 0.1455, 0.6995], ["O", 0.2124, 0.5311, 0.7444], ["Al", 0.0329, 0.4977, 0.925], ["O", 0.9112, 0.3505, 0.762], ["O", 0.137, 0.8783, 0.8578], ["O", 0.8784, 0.0989, 0.9164], ["Al", 0.0802, 0.107, 0.7793], ["Al", 0.9744, 0.7891, 0.8349], ["Al", 0.0331, 0.2112, 0.9408], ["Al", 0.5074, 0.7446, 0.7974], ["O", 0.8617, 0.1886, 0.9642], ["O", 0.3321, 0.44, 0.7016], ["O", 0.1897, 0.3184, 0.6543], ["O", 0.6828, 0.8824, 0.9603], ["O", 0.001, 0.6437, 0.7395], ["O", 0.338, 0.152, 0.9618], ["O", 0.2188, 0.3735, 0.8129], ["O", 0.183, 0.1077, 0.8119], ["Al", 0.9594, 0.5403, 0.8708], ["O", 0.6899, 0.6498, 0.7041], ["Al", 0.8039, 0.9761, 0.8211], ["O", 0.26, 0.9037, 0.7504], ["O", 0.3203, 0.6278, 0.8002], ["O", 0.6817, 0.4229, 0.7568], ["Al", 0.8324, 0.8135, 0.6763], ["O", 0.4028, 0.1845, 0.7533], ["Al", 0.6533, 0.029, 0.7197], ["O", 0.0002, 0.9871, 0.6521], ["Y", 0.1102, 0.2926, 0.7107], ["O", 0.6284, 0.3307, 0.9596], ["O", 0.5007, 0.023, 0.6521], ["Y", 0.0274, 0.658, 0.6846], ["O", 0.341, 0.0074, 0.6952], ["Al", 0.499, 0.3626, 0.7692], ["O", 0.9947, 0.4179, 0.7034], ["Al", 0.1597, 0.8427, 0.897], ["Al", 0.8368, 0.7457, 0.9271], ["Al", 0.6854, 0.278, 0.8975], ["O", 0.7052, 0.2519, 0.8056], ["O", 0.8874, 0.0095, 0.7849], ["O", 0.0011, 0.4557, 0.8398], ["O", 0.093, 0.9965, 0.7516], ["Al", 0.8317, 0.2755, 0.8352], ["O", 0.5129, 0.2784, 0.9088], ["O", 0.8494, 0.2013, 0.6541], ["Al", 0.5394, 0.2038, 0.8282], ["Al", 0.3945, 0.4992, 0.8758], ["O", 0.413, 0.029, 0.8063], ["O", 0.0966, 0.6532, 0.8976], ["O", 0.3233, 0.6356, 0.9616], ["Al", 0.311, 0.2822, 0.8271], ["O", 0.8722, 0.4106, 0.9], ["O", 0.8741, 0.1389, 0.8417], ["O", 0.5046, 0.3234, 0.6931], ["O", 0.3061, 0.3099, 0.8655], ["Al", 0.7909, 0.8821, 0.7549], ["Al", 0.2022, 0.5141, 0.8316], ["Al", 0.3068, 0.4812, 0.9434], ["Al", 0.248, 0.9881, 0.8259], ["O", 0.6046, 0.0941, 0.754], ["O", 0.1852, 0.3243, 0.9664], ["O", 0.7938, 0.9864, 0.7234], ["O", 0.5577, 0.5725, 0.856], ["O", 0.33, 0.1612, 0.6507], ["O", 0.7165, 0.5628, 0.9113], ["Y", 0.4724, 0.6426, 0.7216], ["Al", 0.7307, 0.2823, 0.7667], ["O", 0.6694, 0.3334, 0.6521], ["O", 0.5134, 0.0136, 0.9639], ["O", 0.8522, 0.751, 0.7563], ["O", 0.3279, 0.7124, 0.6564], ["O", 0.6312, 0.1214, 0.9179], ["Y", 0.9577, 0.0221, 0.883], ["Al", 0.7939, 0.5889, 0.7337], ["O", 0.5088, 0.4849, 0.6526], ["O", 0.8022, 0.4939, 0.6986], ["O", 0.0824, 0.8223, 0.8026], ["O", 0.8276, 0.6895, 0.9631], ["Al", 0.8333, 0.3327, 0.6777], ["O", 0.885, 0.8855, 0.8389], ["Al", 0.4812, 0.1281, 0.9399], ["O", 0.42, 0.4779, 0.914], ["Al", 0.1544, 0.9968, 0.6729], ["O", 0.7763, 0.8092, 0.8957], ["O", 0.4387, 0.4859, 0.7636], ["O", 0.6739, 0.1813, 0.6978], ["Al", 0.3951, 0.8781, 0.6775], ["O", 0.0245, 0.037, 0.9625], ["O", 0.0215, 0.8631, 0.9148], ["Al", 0.1625, 0.0112, 0.942], ["Al", 0.0326, 0.4933, 0.741], ["O", 0.9995, 0.8454, 0.6951], ["O", 0.4795, 0.3209, 0.8088], ["O", 0.1661, 0.8648, 0.9624], ["Al", 0.5168, 0.1742, 0.6784], ["O", 0.3777, 0.1289, 0.8528], ["O", 0.6189, 0.8785, 0.8205], ["O", 0.169, 0.85, 0.6518], ["O", 0.5979, 0.779, 0.7627], ["Al", 0.6547, 0.4915, 0.6774], ["Al", 0.0599, 0.817, 0.7617], ["Al", 0.3321, 0.1833, 0.8896], ["O", 0.6826, 0.2648, 0.858], ["Al", 0.3492, 0.3236, 0.6753], ["O", 0.1228, 0.3991, 0.922], ["Al", 0.7197, 0.0466, 0.9409], ["Al", 0.5605, 0.4412, 0.9337], ["O", 0.1666, 0.1439, 0.9121], ["Al", 0.2607, 0.4487, 0.7744], ["O", 0.4854, 0.4928, 0.9644], ["O", 0.1477, 0.2675, 0.7591], ["O", 0.2878, 0.5701, 0.8648], ["O", 0.6992, 0.8329, 0.655], ["O", 0.4977, 0.8638, 0.7067]]}, "structure_after_r2scan": {"lattice_angstrom": [[9.228, 5.328, 0.0], [-9.228, 5.328, 0.0], [0.0, 0.0, 44.475]], "sites_fractional": [["Si", 0.9951, 0.4942, 0.6154], ["Si", 0.1651, 0.832, 0.6148], ["Si", 0.9981, 0.9974, 0.6156], ["Si", 0.169, 0.3285, 0.6185], ["Si", 0.3316, 0.672, 0.6196], ["Si", 0.3313, 0.1624, 0.6138], ["Si", 0.5004, 0.4978, 0.6162], ["Si", 0.6728, 0.8323, 0.619], ["Si", 0.5026, 0.0026, 0.615], ["Si", 0.6659, 0.3301, 0.6146], ["Si", 0.8302, 0.6615, 0.615], ["Si", 0.837, 0.1699, 0.6182], ["C", 0.1644, 0.6642, 0.6029], ["C", 0.3333, 0.9971, 0.601], ["C", 0.1654, 0.1635, 0.6015], ["C", 0.3334, 0.5024, 0.6049], ["C", 0.503, 0.8332, 0.6045], ["C", 0.4988, 0.3307, 0.6014], ["C", 0.6656, 0.6648, 0.6022], ["C", 0.8331, 0.0008, 0.6033], ["C", 0.669, 0.1663, 0.6018], ["C", 0.8308, 0.497, 0.6011], ["C", 0.9973, 0.8298, 0.6016], ["C", 0.0039, 0.3322, 0.6028], ["Si", 0.1664, 0.6658, 0.5599], ["Si", 0.3332, 0.9993, 0.559], ["Si", 0.1658, 0.1662, 0.5594], ["Si", 0.3329, 0.501, 0.5608], ["Si", 0.5009, 0.8328, 0.5606], ["Si", 0.4999, 0.3329, 0.5592], ["Si", 0.6662, 0.6665, 0.5597], ["Si", 0.833, 0.0004, 0.5603], ["Si", 0.6674, 0.1665, 0.5595], ["Si", 0.8326, 0.4994, 0.559], ["Si", 0.9992, 0.8325, 0.5593], ["Si", 0.0011, 0.3327, 0.5601], ["C", 0.1667, 0.5, 0.5455], ["C", 0.3333, 0.8333, 0.5455], ["C", 0.1667, 1.0, 0.5455], ["C", 0.3333, 0.3333, 0.5455], ["C", 0.5, 0.6667, 0.5455], ["C", 0.5, 0.1667, 0.5455], ["C", 0.6667, 0.5, 0.5455], ["C", 0.8333, 0.8333, 0.5455], ["C", 0.6667, 1.0, 0.5455], ["C", 0.8333, 0.3333, 0.5455], ["C", 0.0, 0.6667, 0.5455], ["C", 0.0, 0.1667, 0.5455], ["Si", 0.1667, 0.5, 0.5029], ["Si", 0.3333, 0.8333, 0.5029], ["Si", 0.1667, 1.0, 0.5029], ["Si", 0.3333, 0.3333, 0.5029], ["Si", 0.5, 0.6667, 0.5029], ["Si", 0.5, 0.1667, 0.5029], ["Si", 0.6667, 0.5, 0.5029], ["Si", 0.8333, 0.8333, 0.5029], ["Si", 0.6667, 1.0, 0.5029], ["Si", 0.8333, 0.3333, 0.5029], ["Si", 0.0, 0.6667, 0.5029], ["Si", 0.0, 0.1667, 0.5029], ["C", 0.1667, 0.6667, 0.4888], ["C", 0.3333, 0.0, 0.4888], ["C", 0.1667, 0.1667, 0.4888], ["C", 0.3333, 0.5, 0.4888], ["C", 0.5, 0.8333, 0.4888], ["C", 0.5, 0.3333, 0.4888], ["C", 0.6667, 0.6667, 0.4888], ["C", 0.8333, 0.0, 0.4888], ["C", 0.6667, 0.1667, 0.4888], ["C", 0.8333, 0.5, 0.4888], ["C", 0.0, 0.8333, 0.4888], ["C", 0.0, 0.3333, 0.4888], ["Si", 0.1667, 0.6667, 0.4463], ["Si", 0.3333, 0.0, 0.4463], ["Si", 0.1667, 0.1667, 0.4463], ["Si", 0.3333, 0.5, 0.4463], ["Si", 0.5, 0.8333, 0.4463], ["Si", 0.5, 0.3333, 0.4463], ["Si", 0.6667, 0.6667, 0.4463], ["Si", 0.8333, 0.0, 0.4463], ["Si", 0.6667, 0.1667, 0.4463], ["Si", 0.8333, 0.5, 0.4463], ["Si", 0.0, 0.8333, 0.4463], ["Si", 0.0, 0.3333, 0.4463], ["C", 1.0, 0.5, 0.4323], ["C", 0.1667, 0.8333, 0.4323], ["C", 0.0, 0.0, 0.4323], ["C", 0.1667, 0.3333, 0.4323], ["C", 0.3333, 0.6667, 0.4323], ["C", 0.3333, 0.1667, 0.4323], ["C", 0.5, 0.5, 0.4323], ["C", 0.6667, 0.8333, 0.4323], ["C", 0.5, 1.0, 0.4323], ["C", 0.6667, 0.3333, 0.4323], ["C", 0.8333, 0.6667, 0.4323], ["C", 0.8333, 0.1667, 0.4323], ["Si", 1.0, 0.5, 0.3897], ["Si", 0.1667, 0.8333, 0.3897], ["Si", 0.0, 0.0, 0.3897], ["Si", 0.1667, 0.3333, 0.3897], ["Si", 0.3333, 0.6667, 0.3897], ["Si", 0.3333, 0.1667, 0.3897], ["Si", 0.5, 0.5, 0.3897], ["Si", 0.6667, 0.8333, 0.3897], ["Si", 0.5, 1.0, 0.3897], ["Si", 0.6667, 0.3333, 0.3897], ["Si", 0.8333, 0.6667, 0.3897], ["Si", 0.8333, 0.1667, 0.3897], ["C", 0.1667, 0.6667, 0.3755], ["C", 0.3333, 0.0, 0.3755], ["C", 0.1667, 0.1667, 0.3755], ["C", 0.3333, 0.5, 0.3755], ["C", 0.5, 0.8333, 0.3755], ["C", 0.5, 0.3333, 0.3755], ["C", 0.6667, 0.6667, 0.3755], ["C", 0.8333, 0.0, 0.3755], ["C", 0.6667, 0.1667, 0.3755], ["C", 0.8333, 0.5, 0.3755], ["C", 0.0, 0.8333, 0.3755], ["C", 0.0, 0.3333, 0.3755], ["H", 0.1667, 0.6667, 0.3515], ["H", 0.3333, 0.0, 0.3515], ["H", 0.1667, 0.1667, 0.3515], ["H", 0.3333, 0.5, 0.3515], ["H", 0.5, 0.8333, 0.3515], ["H", 0.5, 0.3333, 0.3515], ["H", 0.6667, 0.6667, 0.3515], ["H", 0.8333, 0.0, 0.3515], ["H", 0.6667, 0.1667, 0.3515], ["H", 0.8333, 0.5, 0.3515], ["H", 0.0, 0.8333, 0.3515], ["H", 0.0, 0.3333, 0.3515], ["Si", 0.9985, 0.5028, 0.9981], ["Si", 0.1655, 0.8359, 0.999], ["Si", 0.0013, 0.0033, 0.0004], ["Si", 0.1699, 0.3309, 0.0033], ["Si", 0.3299, 0.6608, 0.998], ["Si", 0.3335, 0.163, 0.0001], ["Si", 0.4984, 0.4995, 0.0014], ["Si", 0.6674, 0.8411, 0.9975], ["Si", 0.4986, 0.9977, 0.001], ["Si", 0.6599, 0.3329, 0.9976], ["Si", 0.8315, 0.6711, 0.9995], ["Si", 0.8387, 0.1723, 0.0014], ["C", 0.166, 0.6679, 0.0124], ["C", 0.3334, 0.9991, 0.0147], ["C", 0.1684, 0.1639, 0.0153], ["C", 0.3335, 0.4999, 0.0152], ["C", 0.4973, 0.8301, 0.013], ["C", 0.4979, 0.3319, 0.0141], ["C", 0.6648, 0.6707, 0.0131], ["C", 0.8346, 0.0026, 0.0141], ["C", 0.6679, 0.1696, 0.0131], ["C", 0.8295, 0.5, 0.012], ["C", 0.9988, 0.835, 0.014], ["C", 0.0037, 0.3383, 0.0142], ["Si", 0.1667, 0.6671, 0.0556], ["Si", 0.333, 0.9995, 0.0567], ["Si", 0.1673, 0.1655, 0.0572], ["Si", 0.3335, 0.5005, 0.057], ["Si", 0.4991, 0.8319, 0.0559], ["Si", 0.4996, 0.3325, 0.0565], ["Si", 0.6663, 0.6681, 0.056], ["Si", 0.8333, 0.9996, 0.0565], ["Si", 0.667, 0.1678, 0.0562], ["Si", 0.8322, 0.4995, 0.0556], ["Si", 0.9997, 0.8337, 0.0563], ["Si", 0.0006, 0.3347, 0.0567], ["C", 0.1667, 0.5, 0.0706], ["C", 0.3333, 0.8333, 0.0706], ["C", 0.1667, 1.0, 0.0706], ["C", 0.3333, 0.3333, 0.0706], ["C", 0.5, 0.6667, 0.0706], ["C", 0.5, 0.1667, 0.0706], ["C", 0.6667, 0.5, 0.0706], ["C", 0.8333, 0.8333, 0.0706], ["C", 0.6667, 1.0, 0.0706], ["C", 0.8333, 0.3333, 0.0706], ["C", 0.0, 0.6667, 0.0706], ["C", 0.0, 0.1667, 0.0706], ["Si", 0.1667, 0.5, 0.1132], ["Si", 0.3333, 0.8333, 0.1132], ["Si", 0.1667, 1.0, 0.1132], ["Si", 0.3333, 0.3333, 0.1132], ["Si", 0.5, 0.6667, 0.1132], ["Si", 0.5, 0.1667, 0.1132], ["Si", 0.6667, 0.5, 0.1132], ["Si", 0.8333, 0.8333, 0.1132], ["Si", 0.6667, 1.0, 0.1132], ["Si", 0.8333, 0.3333, 0.1132], ["Si", 0.0, 0.6667, 0.1132], ["Si", 0.0, 0.1667, 0.1132], ["C", 0.1667, 0.6667, 0.1274], ["C", 0.3333, 0.0, 0.1274], ["C", 0.1667, 0.1667, 0.1274], ["C", 0.3333, 0.5, 0.1274], ["C", 0.5, 0.8333, 0.1274], ["C", 0.5, 0.3333, 0.1274], ["C", 0.6667, 0.6667, 0.1274], ["C", 0.8333, 0.0, 0.1274], ["C", 0.6667, 0.1667, 0.1274], ["C", 0.8333, 0.5, 0.1274], ["C", 0.0, 0.8333, 0.1274], ["C", 0.0, 0.3333, 0.1274], ["Si", 0.1667, 0.6667, 0.1699], ["Si", 0.3333, 0.0, 0.1699], ["Si", 0.1667, 0.1667, 0.1699], ["Si", 0.3333, 0.5, 0.1699], ["Si", 0.5, 0.8333, 0.1699], ["Si", 0.5, 0.3333, 0.1699], ["Si", 0.6667, 0.6667, 0.1699], ["Si", 0.8333, 0.0, 0.1699], ["Si", 0.6667, 0.1667, 0.1699], ["Si", 0.8333, 0.5, 0.1699], ["Si", 0.0, 0.8333, 0.1699], ["Si", 0.0, 0.3333, 0.1699], ["C", 1.0, 0.5, 0.1839], ["C", 0.1667, 0.8333, 0.1839], ["C", 0.0, 0.0, 0.1839], ["C", 0.1667, 0.3333, 0.1839], ["C", 0.3333, 0.6667, 0.1839], ["C", 0.3333, 0.1667, 0.1839], ["C", 0.5, 0.5, 0.1839], ["C", 0.6667, 0.8333, 0.1839], ["C", 0.5, 1.0, 0.1839], ["C", 0.6667, 0.3333, 0.1839], ["C", 0.8333, 0.6667, 0.1839], ["C", 0.8333, 0.1667, 0.1839], ["Si", 1.0, 0.5, 0.2265], ["Si", 0.1667, 0.8333, 0.2265], ["Si", 0.0, 0.0, 0.2265], ["Si", 0.1667, 0.3333, 0.2265], ["Si", 0.3333, 0.6667, 0.2265], ["Si", 0.3333, 0.1667, 0.2265], ["Si", 0.5, 0.5, 0.2265], ["Si", 0.6667, 0.8333, 0.2265], ["Si", 0.5, 1.0, 0.2265], ["Si", 0.6667, 0.3333, 0.2265], ["Si", 0.8333, 0.6667, 0.2265], ["Si", 0.8333, 0.1667, 0.2265], ["C", 0.1667, 0.6667, 0.2406], ["C", 0.3333, 0.0, 0.2406], ["C", 0.1667, 0.1667, 0.2406], ["C", 0.3333, 0.5, 0.2406], ["C", 0.5, 0.8333, 0.2406], ["C", 0.5, 0.3333, 0.2406], ["C", 0.6667, 0.6667, 0.2406], ["C", 0.8333, 0.0, 0.2406], ["C", 0.6667, 0.1667, 0.2406], ["C", 0.8333, 0.5, 0.2406], ["C", 0.0, 0.8333, 0.2406], ["C", 0.0, 0.3333, 0.2406], ["H", 0.1667, 0.6667, 0.2647], ["H", 0.3333, 0.0, 0.2647], ["H", 0.1667, 0.1667, 0.2647], ["H", 0.3333, 0.5, 0.2647], ["H", 0.5, 0.8333, 0.2647], ["H", 0.5, 0.3333, 0.2647], ["H", 0.6667, 0.6667, 0.2647], ["H", 0.8333, 0.0, 0.2647], ["H", 0.6667, 0.1667, 0.2647], ["H", 0.8333, 0.5, 0.2647], ["H", 0.0, 0.8333, 0.2647], ["H", 0.0, 0.3333, 0.2647], ["O", 0.3003, 0.9945, 0.9117], ["O", 0.9681, 0.4834, 0.6516], ["Al", 0.249, 0.043, 0.7294], ["O", 0.8583, 0.6096, 0.8567], ["O", 0.8191, 0.6508, 0.6529], ["Al", 0.4152, 0.0129, 0.7669], ["Al", 0.7076, 0.627, 0.8758], ["O", 0.9901, 0.5029, 0.9617], ["O", 0.1986, 0.1319, 0.7002], ["O", 0.2023, 0.5123, 0.7447], ["Al", 0.0242, 0.4816, 0.9253], ["O", 0.9031, 0.3363, 0.7633], ["O", 0.1293, 0.8564, 0.8577], ["O", 0.874, 0.0838, 0.9168], ["Al", 0.0689, 0.0866, 0.7793], ["Al", 0.9649, 0.769, 0.835], ["Al", 0.0304, 0.1983, 0.9409], ["Al", 0.495, 0.7248, 0.7973], ["O", 0.8585, 0.1794, 0.9643], ["O", 0.3247, 0.4259, 0.7021], ["O", 0.1864, 0.3109, 0.6545], ["O", 0.6788, 0.8752, 0.9611], ["O", 0.9919, 0.6263, 0.7398], ["O", 0.333, 0.1429, 0.962], ["O", 0.2099, 0.3524, 0.8129], ["O", 0.1719, 0.0864, 0.8119], ["Al", 0.9534, 0.5228, 0.8708], ["O", 0.6836, 0.6361, 0.7043], ["Al", 0.793, 0.9536, 0.8215], ["O", 0.251, 0.884, 0.7502], ["O", 0.3088, 0.6068, 0.8002], ["O", 0.673, 0.4051, 0.7569], ["Al", 0.8285, 0.8036, 0.6762], ["O", 0.3944, 0.1642, 0.7538], ["Al", 0.6469, 0.0152, 0.7195], ["O", 0.9979, 0.9804, 0.6524], ["Y", 0.1028, 0.277, 0.7103], ["O", 0.6211, 0.3197, 0.9601], ["O", 0.4978, 0.0169, 0.6523], ["Y", 0.0233, 0.6484, 0.6848], ["O", 0.337, 0.9964, 0.6955], ["Al", 0.4897, 0.3436, 0.7691], ["O", 0.9846, 0.3996, 0.704], ["Al", 0.1532, 0.8264, 0.8972], ["Al", 0.8318, 0.7283, 0.9271], ["Al", 0.6775, 0.2635, 0.8972], ["O", 0.6927, 0.2307, 0.8055], ["O", 0.8765, 0.9873, 0.7852], ["O", 0.9913, 0.4347, 0.8399], ["O", 0.0851, 0.9777, 0.7519], ["Al", 0.8198, 0.2546, 0.8349], ["O", 0.5046, 0.2625, 0.9091], ["O", 0.8434, 0.1921, 0.6542], ["Al", 0.5281, 0.1832, 0.8281], ["Al", 0.385, 0.4791, 0.8759], ["O", 0.403, 0.0078, 0.8063], ["O", 0.089, 0.6366, 0.898], ["O", 0.3193, 0.6268, 0.9618], ["Al", 0.301, 0.26, 0.8272], ["O", 0.8648, 0.3941, 0.9], ["O", 0.8609, 0.1174, 0.8417], ["O", 0.5001, 0.3143, 0.6935], ["O", 0.2965, 0.2901, 0.8657], ["Al", 0.7802, 0.8628, 0.755], ["Al", 0.1917, 0.4922, 0.8314], ["Al", 0.302, 0.4718, 0.9436], ["Al", 0.2377, 0.9665, 0.8256], ["O", 0.5968, 0.0757, 0.754], ["O", 0.182, 0.316, 0.9666], ["O", 0.7852, 0.9702, 0.7239], ["O", 0.5495, 0.5504, 0.8569], ["O", 0.3263, 0.1539, 0.6512], ["O", 0.7098, 0.5455, 0.9119], ["Y", 0.4655, 0.6283, 0.7213], ["Al", 0.7214, 0.264, 0.7667], ["O", 0.6658, 0.3263, 0.6525], ["O", 0.5067, 0.0046, 0.9645], ["O", 0.842, 0.7322, 0.7565], ["O", 0.3254, 0.7046, 0.6563], ["O", 0.6276, 0.1108, 0.9185], ["Y", 0.9494, 0.005, 0.8833], ["Al", 0.7853, 0.5712, 0.7339], ["O", 0.5051, 0.4775, 0.653], ["O", 0.7974, 0.4819, 0.6985], ["O", 0.0726, 0.8013, 0.8026], ["O", 0.8233, 0.6825, 0.9636], ["Al", 0.8277, 0.3224, 0.6778], ["O", 0.8755, 0.8651, 0.8396], ["Al", 0.4773, 0.1193, 0.9406], ["O", 0.4108, 0.4608, 0.9143], ["Al", 0.1504, 0.9873, 0.6728], ["O", 0.7695, 0.7914, 0.8963], ["O", 0.4286, 0.4661, 0.7635], ["O", 0.6688, 0.1705, 0.6984], ["Al", 0.3917, 0.8697, 0.6771], ["O", 0.0224, 0.029, 0.9629], ["O", 0.0158, 0.8471, 0.9151], ["Al", 0.1576, 0.9986, 0.9423], ["Al", 0.0232, 0.4756, 0.7414], ["O", 0.995, 0.8349, 0.6953], ["O", 0.4693, 0.3009, 0.8088], ["O", 0.162, 0.856, 0.9631], ["Al", 0.5124, 0.165, 0.6789], ["O", 0.3667, 0.1091, 0.8527], ["O", 0.6081, 0.8516, 0.8214], ["O", 0.1665, 0.8419, 0.6522], ["O", 0.5869, 0.7603, 0.7629], ["Al", 0.6509, 0.4813, 0.6771], ["Al", 0.0509, 0.7983, 0.7618], ["Al", 0.3238, 0.165, 0.8897], ["O", 0.6712, 0.2444, 0.858], ["Al", 0.3456, 0.3148, 0.6751], ["O", 0.116, 0.3854, 0.9222], ["Al", 0.7168, 0.0366, 0.9412], ["Al", 0.5523, 0.4269, 0.9342], ["O", 0.16, 0.1287, 0.9123], ["Al", 0.2508, 0.4279, 0.7742], ["O", 0.4821, 0.4853, 0.9645], ["O", 0.1356, 0.2471, 0.759], ["O", 0.278, 0.5488, 0.8645], ["O", 0.6969, 0.826, 0.6553], ["O", 0.4909, 0.8517, 0.7066]]}, "definitions": "The barrier for holes is the channel's valence edge less the insulator's, and that for electrons is the insulator's conduction edge less the channel's. By our own rule, the glass's valence edge passes over one filled level for every 20 anions, which in oxides usually puts it 0.2 to 0.7 eV under the highest, and with nitrogen can put it further. Its conduction edge passes over up to as many empty levels that are spread over fewer than ten atoms.", "run_times": ["r²SCAN and HSE06 on the channel's crystal (8 atoms): 8 s on 16 vCPUs (Intel Xeon).", "melt, quench and vibrations of the glass with PET-MAD, 6 runs (120 atoms): 1,290 to 1,602 s each on 4 vCPUs (Intel Xeon).", "r²SCAN relaxation of the glass in the DFT code, 6 runs (120 atoms): 128 to 296 s each on 16 vCPUs (AMD EPYC, Intel Xeon).", "levels of the glass in the DFT code, once with HSE06 and twice with dielectric-dependent PBE0, 6 runs (120 atoms): 147 to 430 s each on 16 vCPUs (AMD EPYC, Intel Xeon).", "melt and quench of the insulator on the channel with PET-MAD, 10 runs (290 atoms): 771 to 1,997 s each on 16 vCPUs (AMD EPYC, Intel Xeon).", "r²SCAN relaxation of the stack in the DFT code, 10 runs (386 atoms): 148 to 432 s each on 16 vCPUs (AMD EPYC, Intel Xeon)."]}